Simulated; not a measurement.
{"formula": "BaZrO3", "space_group": "Pm-3m", "property": "doping limits", "method": {"name": "r²SCAN supercells of the charged native defects, at one k-point, corrected for their size, and set against HSE06's band edges", "program": "VASP 6.6.1, with our DFT code for the band edges and the permittivity, and pydefect 0.10.1 for the correction", "known_error": "Where two crystals' limits differed by 0.75 eV or more, the one with the lower value had reached the higher measured carrier density in 26 of 26 p-type pairs, mostly against three oxides, and 36 of 47 n-type ones, and in wide gaps the limits can be too hopeful by 0.7 eV or more."}, "notes": ["The limits are from vacancies of Ba, Zr and O; interstitial Ba, Zr and O; the antisites O on Ba, O on Zr, Ba on O, Zr on O, Zr on Ba and Ba on Zr. Net charges are in brackets, with any spin. With its electrons paired, each is taken at its usual charges, or, if it has none, at growing charges of both signs, up to one that is too great for it, and beyond 4 only as far as its ions' full charges lead. Unpaired electrons are tried where one of those states has a level for them. A listed state needn't be the defect's stable one anywhere in the gap, and at a high charge may include carriers that the host traps beside it. The supercell has 60 atoms, and its images lie 10.3 Å apart. There, at one mean-value k-point, away from Γ, VASP relaxed 64 defect structures with PBEsol, and then, with r²SCAN, each defect's best at each charge that it held. A relaxation stops, often at its first step in the second functional, once it is predicted to gain under 4 meV more in the first or 8 meV in the second, and that gain is counted. One that runs out of steps may have up to 50 meV left. The size correction (after Kumagai and Oba) uses a static permittivity of 54.", "A limit is the Fermi level at which the first of these native defects costs nothing, and says nothing of whether a dopant dissolves or is shallow.", "Aligned by the mean electrostatic potential, HSE06's valence-band top lies 0.72 eV below r²SCAN's, and its conduction-band bottom 0.28 eV above r²SCAN's, whose gap is 3.68 eV with the supercell's settings. HSE06 can make a gap this wide too narrow, and both limits too hopeful. In our tests the limits were up to 0.7 eV too hopeful in main-group oxides and nitrides, and the gaps fell shortest in salts, while those of titanates and a tantalate were about right. The chemical potentials are bounded by the crystal's competing phases, calculated in our DFT code with r²SCAN at 0 K, and by O₂ at 1000 K and 1 bar, with free energies from CODATA and the NIST-JANAF tables. Any lower form of its own formula is ignored.", "The remaining notes are on the crystal's structure and ground state.", "The gap in r²SCAN is typically 20 to 30% too narrow, by our tests."], "values": {"host_band_gap_eV": 4.69, "p_type_limit_above_valence_band_eV": 0.85, "n_type_limit_below_conduction_band_eV": -0.66, "growth_for_these_limits": "the best for each doping"}, "structure": {"cell": {"a": 4.205}, "sites": [["Ba", "1a", 0, 0, 0], ["Zr", "1b", 0.5, 0.5, 0.5], ["O", "3c", 0, 0.5, 0.5]], "relaxed_in": "r²SCAN", "starting_structure": "a measured one from the Crystallography Open Database"}, "ground_state": {"method": "r²SCAN", "program": "our DFT code", "energy_above_hull_meV_per_atom": 0, "magnetic_order": "none"}, "notes_on_the_results": {"notes": ["p-type limit: 0.85 eV, counted from the valence-band top into the gap. With the Fermi level there, the O vacancy (2+) costs nothing. This is in the growth that favours p-type doping most, with chemical potentials, counted from the elements at 0 K, of −4.62 eV for Ba, −10.06 eV for Zr and −1.10 eV for O, in equilibrium with O₂ gas at 1000 K and 1 bar and solid Ba₄Zr₃O₁₀ from Alexandria.", "In that growth, with the Fermi level at the valence-band top, the formation energies, in the order in which the donors would pin it, are −1.70 eV for the O vacancy (2+), 0.54 eV for Zr on O (6+), 1.42 eV for interstitial Zr (4+), 1.79 eV for Ba on O (4+), 1.00 eV for Zr on Ba (2+), 3.52 eV for Zr on O (5+, spin 1/2), 6.57 eV for Zr on O (4+), 1.68 eV for the O vacancy (+, spin 1/2), 5.24 eV for interstitial Zr (3+, spin 1/2), 5.98 eV for Ba on O (3+, spin 1/2), 5.01 eV for interstitial Ba (2+), 10.25 eV for Zr on O (3+, spin 1/2), 4.94 eV for Zr on Ba (+, spin 1/2), 10.24 eV for Ba on O (2+), 6.75 eV for O on Zr (+, spin 1/2), 14.16 eV for Zr on O (2+, spin 1), 9.66 eV for interstitial Ba (+, spin 1/2) and 18.42 eV for Zr on O (+, spin 1/2). Around the O vacancy (2+), its 2 nearest Zr (at first 2.10 Å away) move about 0.2 Å outwards.", "n-type limit: −0.66 eV, counted from the conduction-band bottom into the gap, and so inside the band. Only with the Fermi level there would the Ba vacancy (2−) cost nothing. In a gap this wide, the error in that edge leaves it open whether n-type doping is hindered. This is in the growth that favours n-type doping most, with chemical potentials, counted from the elements at 0 K, of 0.00 eV for Ba, −0.03 eV for Zr and −5.98 eV for O, in equilibrium with elemental Ba and solid Zr₃O from the Materials Project.", "In that growth, with the Fermi level at the conduction-band bottom, the formation energies, in the order in which the acceptors would pin it, are 1.31 eV for the Ba vacancy (2−), 3.01 eV for the Zr vacancy (4−), 3.99 eV for O on Ba (4−), 2.66 eV for interstitial O (2−), 3.96 eV for Ba on Zr (2−), 6.21 eV for O on Ba (3−, spin 1/2), 6.88 eV for the Zr vacancy (3−, spin 1/2), 9.87 eV for O on Zr (4−), 6.98 eV for Zr on O (2−), 8.12 eV for O on Ba (2−), 13.11 eV for O on Zr (3−, spin 1/2), 4.95 eV for interstitial O (−, spin 1/2), 7.07 eV for Zr on O (−, spin 1/2), 7.45 eV for Ba on Zr (−, spin 1/2), 15.71 eV for O on Zr (2−, spin 1) and 19.42 eV for O on Zr (−, spin 1/2). For O on Zr (6−) there is only a rough estimate from PBEsol, by which it would pin the Fermi level later. Around the Ba vacancy (2−), its 12 nearest O (at first 2.97 Å away) move about 0.1 Å outwards.", "O on Ba (2+), O on Ba (+) and O on Zr (2+) are left out, since each doesn't hold that charge here, and takes electrons from the valence band or from distant atoms. Ba on O (2−), Ba on O (−), Zr on O (4−) and Zr on O (3−) are left out, since each doesn't hold that charge here, and gives electrons to the conduction band or to distant atoms. Whether a defect holds a charge was tested only in PBEsol or r²SCAN, so a state that is left out might be held with the Fermi level between r²SCAN's band edge and HSE06's. The n-type limit lies beyond r²SCAN's own band edge, so such a state could pin the Fermi level sooner. A hole or an electron in a wide orbital that is made of a band's own states is taken to move with that band's edge from r²SCAN to HSE06. The formation energies above include that change, which is 0.28 eV for interstitial Ba (+, spin 1/2)."]}, "run_times": {"this_property": ["Our DFT code, r²SCAN single point (5 atoms, 128 k-points): 2 s on 4 vCPUs (AMD EPYC).", "Our DFT code, HSE06 single point with band energies (5 atoms, 5×5×5 k-mesh, bands at 1 k-point): 8 s on 16 vCPUs (AMD EPYC).", "Our DFT code, r²SCAN single point with band energies (5 atoms, 256 k-points, bands at 4 k-points): 4 s on 4 vCPUs (AMD EPYC).", "Our DFT code, r²SCAN DFPT Γ-point phonons, permittivity and Born charges with their ground state (5 atoms, 128 k-points, 128-point k-mesh for the density and further k-points of its own for the field's response): 17 s on 4 vCPUs (AMD EPYC).", "pydefect, finite-size charge corrections, 101 runs: 2 to 3 s each on 4 vCPUs, summing to 3.6 min.", "Its runs, timed or not, include those on the perfect crystal, and any on an element, but not those behind its hull of competing phases."]}}